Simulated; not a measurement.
{"material": "amorphous SiO₂/largely crystalline HfO₂ with an oxide layer of 75% Li and 25% Y", "family": "dipole layers between amorphous silica and largely crystalline hafnia", "design": {"dopant": "Y", "codopant": "Li", "share": 75}, "added_cations_1e14_per_cm2": {"Li": 5.44, "Y": 1.81}, "method": "Learned potentials made this structure. NEP89 quenched the two films, and PET-MAD relaxed them, and then, with every mass set to 25 u, melted the middle of the stack at 5000 K, held it at 3200 K for 4.5 ps, cooled it to 1400 K in 9 ps and then to 100 K, and relaxed it. r²SCAN at 500 eV (PAW, Γ point, dipole correction) then relaxed it for up to 12 steps, towards 0.12 eV/Å. Atoms tagged 0 stayed where the potentials put them, and those tagged 2 moved as one body. The undoped stacks' and crystalline oxides' values were calculated beforehand in the DFT code, with the same PAW files. A threshold shift is the vacuum step of a blank, which is the same stack with a layer of HfO₂, less this stack's.", "check_against_measurements": "This method missed its check: for six elements, differences between mean shifts were 0.32 V off, where 0.25 was allowed and predicting no change gives 0.44. That supports a large change's direction, and not its size. The other quantities are unchecked. No measured shift was compared for Li. Measured with Y alone, in other stacks: −0.14 V for 0.1 nm of its oxide, and −0.22 V for 0.7 nm (Zheng et al., IEEE Transactions on Electron Devices, 2022).", "limits": "There is no silicon channel, gate metal or fixed charge, and the layer was put at the interface by hand. The potentials have no explicit long-range electrostatics. PET-MAD's energies favour large dipoles more than r²SCAN's do, so it probably exaggerates differences between layers. The slab's free faces can set its gap. The melt's height is fixed by an assumed volume for each oxide, which the added thickness mostly repeats.", "note": "This is one small glass. Its step scatters from glass to glass by 0.6 to 1.2 V, depending on the layer, so only the mean of many is a prediction. A state's shares are as the DFT code divides it among the atoms, and another division would give other shares.", "zero_of_the_shifts": "The blank only adds HfO₂ to HfO₂, which should shift nothing, yet its vacuum step lies 0.26 ± 0.05 V from that of the stack with no layer, for an unknown cause. So the zero of these shifts is unsure by about that much, and those from the blank were mostly more negative than the measured ones.", "threshold_shift_of_all_cells_V": {"mean": -0.751, "standard_error": 0.082, "cells": 127, "mean_from_the_stack_with_no_layer": -0.49}, "r2SCAN": {"vacuum_step_hafnia_less_silica_eV": -1.323, "slab_gap_eV": 4.528, "highest_filled_state_shares": {"Si": 0.0, "O": 0.95, "Hf": 0.05, "Li": 0.0, "Y": 0.0}, "lowest_empty_state_shares": {"Si": 0.0, "O": 0.4, "Hf": 0.59, "Li": 0.0, "Y": 0.0}, "threshold_shift_V": -0.293, "largest_force_left_eV_per_angstrom": 0.683, "dopants": {"Li": {"effective_coordination_number": 2.71, "oxygen_bond_angstrom": 1.923, "share_of_its_oxygens_on_Si": 0.76, "share_of_its_oxygens_on_Hf": 0.41}, "Y": {"effective_coordination_number": 4.97, "oxygen_bond_angstrom": 2.248, "share_of_its_oxygens_on_Si": 0.7, "share_of_its_oxygens_on_Hf": 0.4}}, "Si_O_Si_bridges": 42, "oxygens_on_one_Si": 13, "O_O_bonds": 0}, "structure_from_the_learned_potentials": {"cell_angstrom": [10.5, 10.5, 28.0], "elements": "Si O Si O O O O O O Si O O O O Si Si O Si O Si O O O O Si O Si Si O O Si O O Si Si Si O O O Si O Si O O O Si Si Si Si O O O O O O O O O O O Si Si O O Si O O Si O O O O Hf O O O O O O O O O O O Hf Hf Hf O Hf O O O O O Hf Hf O O Hf O Hf O O O Hf O O O O Hf Hf O O Hf O O O O Hf Hf O O Hf Hf O O Hf O O Hf O O O Hf Hf O O O Hf O Hf O Hf O O Li O Li O O O Li O Li Y Li Li Y", "tags": "11101010110010101110000110000110000010011010110111100110111000100001110011112122211211121222111221212222121122212221211121121112211112211221222211111111111111", "positions_angstrom": [[6.446, 7.346, 15.56], [9.918, 1.345, 10.262], [4.578, 9.742, 11.733], [9.895, 1.526, 6.292], [5.791, 3.166, 12.645], [2.95, 8.216, 5.57], [3.855, 9.234, 13.056], [3.954, 6.67, 8.995], [9.593, 8.728, 16.636], [7.093, 8.473, 10.731], [7.539, 0.433, 5.524], [5.524, 9.154, 5.495], [1.664, 7.579, 11.907], [8.316, 4.594, 7.936], [9.106, 8.727, 15.03], [4.426, 3.384, 8.818], [3.254, 2.427, 12.722], [7.286, 4.145, 9.125], [1.687, 2.398, 10.702], [0.412, 2.685, 6.835], [1.203, 8.597, 7.481], [1.874, 0.763, 8.46], [1.94, 2.366, 6.419], [7.516, 5.321, 10.21], [8.583, 5.381, 11.426], [10.326, 4.081, 6.27], [7.068, 9.426, 5.965], [8.041, 10.284, 8.565], [0.317, 2.795, 8.464], [6.104, 7.85, 9.611], [1.756, 1.888, 12.285], [9.375, 7.399, 7.516], [2.1, 6.208, 7.064], [9.219, 7.242, 5.898], [4.06, 9.236, 6.225], [2.875, 1.327, 7.27], [9.324, 3.832, 11.355], [3.12, 4.274, 8.49], [8.546, 5.795, 5.573], [8.796, 2.316, 11.043], [5.92, 8.733, 16.224], [1.636, 7.568, 6.292], [8.121, 7.506, 11.399], [5.764, 4.244, 8.465], [7.564, 2.748, 9.987], [4.627, 2.401, 11.855], [8.265, 1.59, 6.401], [4.577, 8.149, 9.168], [0.762, 6.977, 10.758], [4.468, 3.026, 10.387], [7.644, 9.917, 10.092], [0.289, 7.352, 5.365], [3.415, 0.221, 6.226], [10.121, 6.04, 11.518], [3.994, 9.148, 10.341], [9.588, 9.929, 8.229], [7.849, 5.385, 12.88], [5.029, 0.812, 11.69], [6.106, 9.065, 11.948], [7.849, 1.303, 7.979], [10.303, 8.498, 8.279], [2.657, 5.803, 8.539], [1.531, 5.971, 9.703], [7.112, 9.356, 7.597], [8.732, 4.411, 6.392], [4.313, 8.902, 7.776], [8.168, 8.371, 5.364], [0.849, 1.69, 9.492], [1.578, 0.314, 12.244], [0.031, 8.09, 9.818], [4.19, 2.051, 7.915], [7.878, 3.098, 5.899], [4.421, 10.034, 17.172], [8.451, 1.569, 12.437], [0.822, 6.002, 18.994], [4.463, 8.388, 18.475], [0.818, 4.239, 22.635], [4.65, 3.142, 17.775], [4.32, 4.239, 22.635], [0.819, 9.488, 22.636], [9.571, 1.83, 20.626], [6.213, 0.754, 16.931], [4.332, 5.949, 19.005], [7.819, 9.487, 22.635], [7.837, 10.117, 17.196], [6.263, 4.589, 13.943], [5.968, 7.074, 18.599], [4.321, 9.488, 22.635], [2.566, 7.372, 18.435], [6.07, 9.805, 20.816], [6.068, 1.832, 20.626], [9.571, 9.804, 20.815], [0.71, 8.448, 18.555], [8.316, 10.151, 14.963], [0.83, 4.731, 17.308], [2.569, 8.337, 22.206], [4.316, 7.047, 22.573], [4.495, 4.233, 14.874], [9.57, 3.088, 22.208], [9.454, 0.868, 16.918], [4.32, 5.672, 21.105], [7.822, 4.238, 22.636], [7.822, 7.046, 22.576], [4.321, 1.798, 22.582], [9.521, 7.319, 18.503], [2.569, 4.557, 20.817], [9.622, 5.984, 16.988], [4.501, 0.575, 18.91], [9.57, 4.552, 20.813], [6.07, 3.087, 22.209], [9.57, 8.337, 22.207], [7.85, 0.657, 18.967], [0.82, 7.046, 22.58], [4.321, 0.426, 21.11], [2.564, 7.083, 20.622], [7.709, 8.436, 18.373], [0.82, 1.797, 22.581], [3.633, 0.876, 15.938], [8.05, 4.645, 17.091], [0.759, 10.011, 17.168], [2.572, 1.835, 20.627], [5.549, 6.64, 14.409], [9.714, 2.152, 18.507], [2.57, 3.089, 22.21], [0.668, 0.663, 18.825], [2.577, 9.103, 17.01], [3.746, 2.833, 16.041], [6.071, 4.555, 20.817], [6.071, 7.081, 20.624], [6.045, 1.973, 18.564], [7.831, 5.882, 18.956], [2.355, 6.166, 16.884], [7.732, 3.177, 18.411], [7.821, 0.422, 21.108], [0.819, 5.674, 21.106], [7.93, 7.561, 14.942], [6.5, 6.219, 16.753], [7.82, 1.796, 22.578], [0.821, 0.425, 21.109], [7.333, 3.891, 15.384], [7.822, 5.672, 21.106], [9.573, 7.08, 20.624], [6.07, 8.338, 22.206], [2.571, 9.809, 20.818], [1.973, 3.488, 16.242], [0.478, 4.196, 12.023], [0.77, 3.387, 18.775], [8.905, 7.148, 13.052], [10.134, 8.278, 13.927], [0.675, 2.632, 13.226], [0.734, 0.02, 15.162], [7.009, 0.449, 12.32], [9.708, 3.467, 16.74], [2.556, 3.019, 19.221], [9.755, 1.515, 14.57], [3.668, 5.786, 15.553], [5.164, 7.949, 13.237], [1.652, 9.137, 13.438]]}, "structure_after_r2SCAN": {"cell_angstrom": [10.5, 10.5, 28.0], "elements": "Si O Si O O O O O O Si O O O O Si Si O Si O Si O O O O Si O Si Si O O Si O O Si Si Si O O O Si O Si O O O Si Si Si Si O O O O O O O O O O O Si Si O O Si O O Si O O O O Hf O O O O O O O O O O O Hf Hf Hf O Hf O O O O O Hf Hf O O Hf O Hf O O O Hf O O O O Hf Hf O O Hf O O O O Hf Hf O O Hf Hf O O Hf O O Hf O O O Hf Hf O O O Hf O Hf O Hf O O Li O Li O O O Li O Li Y Li Li Y", "tags": "11101010110010101110000110000110000010011010110111100110111000100001110011112122211211121222111221212222121122212221211121121112211112211221222211111111111111", "positions_angstrom": [[6.291, 7.645, 14.868], [9.969, 1.392, 10.273], [4.718, 9.642, 11.779], [9.895, 1.526, 6.292], [5.876, 3.082, 12.562], [2.95, 8.216, 5.57], [3.87, 9.133, 13.019], [3.954, 6.67, 8.995], [9.447, 9.05, 16.105], [7.158, 8.416, 10.686], [7.539, 0.433, 5.524], [5.524, 9.154, 5.495], [1.782, 7.643, 11.893], [8.316, 4.594, 7.936], [8.964, 9.055, 14.492], [4.426, 3.384, 8.818], [3.339, 2.417, 12.668], [7.272, 4.168, 9.108], [1.77, 2.547, 10.565], [0.412, 2.685, 6.835], [1.203, 8.597, 7.481], [1.874, 0.763, 8.46], [1.94, 2.366, 6.419], [7.413, 5.334, 10.203], [8.607, 5.539, 11.308], [10.326, 4.081, 6.27], [7.068, 9.426, 5.965], [8.041, 10.284, 8.565], [0.317, 2.795, 8.464], [6.169, 7.817, 9.545], [1.833, 1.984, 12.122], [9.375, 7.399, 7.516], [2.1, 6.208, 7.064], [9.219, 7.242, 5.898], [4.06, 9.236, 6.225], [2.875, 1.327, 7.27], [9.391, 3.996, 11.048], [3.12, 4.274, 8.49], [8.546, 5.795, 5.573], [8.851, 2.464, 10.913], [5.765, 9.003, 15.596], [1.636, 7.568, 6.292], [8.209, 7.39, 11.247], [5.764, 4.244, 8.465], [7.558, 2.762, 9.923], [4.724, 2.3, 11.798], [8.265, 1.59, 6.401], [4.633, 8.128, 9.15], [0.833, 7.031, 10.776], [4.505, 2.947, 10.358], [7.724, 9.87, 10.09], [0.289, 7.352, 5.365], [3.415, 0.221, 6.226], [10.21, 6.116, 11.54], [4.09, 9.062, 10.382], [9.588, 9.929, 8.229], [7.96, 5.38, 12.805], [5.106, 0.722, 11.715], [6.242, 8.994, 11.927], [7.849, 1.303, 7.979], [10.303, 8.498, 8.279], [2.657, 5.803, 8.539], [1.569, 5.958, 9.753], [7.112, 9.356, 7.597], [8.732, 4.411, 6.392], [4.313, 8.902, 7.776], [8.168, 8.371, 5.364], [0.887, 1.706, 9.475], [1.697, 0.408, 11.962], [0.103, 8.116, 9.813], [4.19, 2.051, 7.915], [7.878, 3.098, 5.899], [4.281, 10.303, 16.514], [8.508, 1.86, 12.358], [0.669, 6.306, 18.351], [4.288, 8.7, 17.854], [0.66, 4.55, 21.997], [4.44, 3.354, 17.009], [4.162, 4.55, 21.997], [0.661, 9.799, 21.998], [9.413, 2.141, 19.988], [6.053, 1.03, 16.288], [4.182, 6.254, 18.343], [7.661, 9.798, 21.997], [7.676, 10.413, 16.623], [6.156, 4.763, 13.55], [5.812, 7.41, 17.96], [4.163, 9.799, 21.998], [2.421, 7.652, 17.803], [5.912, 10.116, 20.178], [5.91, 2.143, 19.988], [9.413, 10.116, 20.177], [0.579, 8.753, 18.001], [8.16, 10.456, 14.438], [0.675, 5.033, 16.678], [2.411, 8.648, 21.568], [4.158, 7.359, 21.935], [4.259, 4.558, 14.233], [9.412, 3.399, 21.57], [9.314, 1.153, 16.414], [4.162, 5.984, 20.467], [7.664, 4.549, 21.998], [7.664, 7.357, 21.938], [4.163, 2.109, 21.945], [9.387, 7.63, 17.877], [2.411, 4.868, 20.179], [9.476, 6.288, 16.361], [4.345, 0.873, 18.258], [9.412, 4.863, 20.175], [5.912, 3.398, 21.571], [9.412, 8.648, 21.569], [7.652, 0.97, 18.356], [0.662, 7.357, 21.942], [4.163, 0.737, 20.472], [2.406, 7.394, 19.984], [7.55, 8.739, 17.792], [0.662, 2.108, 21.944], [3.42, 1.076, 15.301], [7.881, 4.964, 16.554], [0.624, 10.323, 16.667], [2.414, 2.146, 19.99], [5.431, 6.821, 13.776], [9.529, 2.485, 17.933], [2.412, 3.4, 21.572], [0.566, 1.023, 18.262], [2.402, 9.323, 16.324], [3.505, 3.044, 15.266], [5.913, 4.866, 20.18], [5.913, 7.392, 19.986], [5.849, 2.284, 17.887], [7.665, 6.199, 18.328], [2.19, 6.453, 16.243], [7.586, 3.495, 17.868], [7.663, 0.734, 20.47], [0.661, 5.986, 20.468], [7.827, 7.866, 14.383], [6.364, 6.536, 16.116], [7.662, 2.107, 21.94], [0.663, 0.736, 20.471], [6.954, 4.03, 15.103], [7.664, 5.983, 20.468], [9.415, 7.391, 19.986], [5.912, 8.649, 21.568], [2.413, 10.12, 20.181], [1.769, 3.68, 15.672], [0.649, 4.29, 11.426], [0.576, 3.722, 18.163], [9.06, 7.085, 13.035], [10.112, 8.551, 13.538], [0.786, 2.843, 12.963], [0.622, 0.401, 14.724], [7.236, 0.626, 12.65], [9.529, 3.761, 16.091], [2.358, 3.141, 18.453], [9.701, 1.992, 14.252], [3.707, 6.043, 15.184], [3.907, 7.386, 12.552], [1.674, 9.411, 13.406]]}, "run_times": ["melt and quench of 2 cells with the learned potential PET-MAD, 64 runs (158 atoms): 1,985 to 5,179 s each on 4 vCPUs (AMD EPYC, Intel Xeon).", "r²SCAN relaxation, 127 runs (158 atoms): 90 to 595 s each on 16 vCPUs (AMD EPYC, Intel Xeon).", "HSE06 single point, 4 runs (158 atoms): 403 to 1,016 s each on 16 vCPUs (AMD EPYC, Intel Xeon)."]}